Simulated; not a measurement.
{"formula": "Sm4N2S3", "space_group": "C2/m", "property": "infrared spectrum", "method": {"name": "r²SCAN, from the harmonic vibrations at Γ and the Born charges", "program": "our DFT code", "known_error": "In our tests of r²SCAN on 200 measured infrared and Raman lines of 41 crystals, half of the frequencies were within 1.6% and nine in ten within 7%, soft ones worst, but no intensity was compared with a measurement; none of those tests used our PAW files with 4f in the core."}, "notes": ["By symmetry, the optical modes are 8Ag + 4Bg, seen in Raman spectra alone; and 4Au + 8Bu, seen in infrared spectra alone.", "Only a few kinds of bond are examined in naming a mode's motion, so it may also stretch others.", "The lines are at their harmonic, transverse frequencies. Stability away from Γ wasn't calculated. Intensities are areas, averaged over directions and for a mole of the formula as it's written. A relative one has the largest as 100, and is null where symmetry forbids the line. Brackets give the direction of the field that is absorbed. Only the main shares of the kinetic energy are given.", "The remaining notes are on the crystal's structure and ground state.", "Sm is calculated as trivalent, with its 4f electrons held in the core, so their moment and levels are left out. Its PAW file is pslibrary's, regenerated with an added f projector that was set by agreement with VASP.", "Sm's empty 4f level may really lie below the conduction band, and narrow the gap.", "The gap in r²SCAN is typically 20 to 30% too narrow, by our tests."], "caution": "The crystal's structure or ground state is in some doubt; see the notes after the results.", "values": {"infrared_active_lines": 12, "strongest_line_cm-1": 561, "its_intensity_km_per_mol": 3042, "total_intensity_km_per_mol": 8939, "highest_polar_longitudinal_frequency_cm-1": 672, "lines": [{"frequency_cm-1": 81, "symmetry": "Ag", "relative_intensity": null, "raman_active": true, "kinetic_energy": "Sm 90%"}, {"frequency_cm-1": 84, "symmetry": "Bg", "relative_intensity": null, "raman_active": true, "kinetic_energy": "Sm 91%"}, {"frequency_cm-1": 88, "symmetry": "Au (∥ b)", "relative_intensity": 0, "raman_active": false, "kinetic_energy": "Sm 94%"}, {"frequency_cm-1": 107, "symmetry": "Bu (⊥ b)", "relative_intensity": 4, "raman_active": false, "kinetic_energy": "Sm 65%, S 33%"}, {"frequency_cm-1": 115, "symmetry": "Ag", "relative_intensity": null, "raman_active": true, "kinetic_energy": "Sm 96%"}, {"frequency_cm-1": 118, "symmetry": "Bg", "relative_intensity": null, "raman_active": true, "kinetic_energy": "Sm 100%"}, {"frequency_cm-1": 133, "symmetry": "Bu (⊥ b)", "relative_intensity": 7, "raman_active": false, "kinetic_energy": "S 62%, Sm 38%"}, {"frequency_cm-1": 157, "symmetry": "Ag", "relative_intensity": null, "raman_active": true, "kinetic_energy": "S 53%, Sm 46%"}, {"frequency_cm-1": 165, "symmetry": "Ag", "relative_intensity": null, "raman_active": true, "kinetic_energy": "Sm 57%, S 42%"}, {"frequency_cm-1": 170, "symmetry": "Bu (⊥ b)", "relative_intensity": 2, "raman_active": false, "kinetic_energy": "Sm 96%"}, {"frequency_cm-1": 202, "symmetry": "Ag", "relative_intensity": null, "raman_active": true, "kinetic_energy": "Sm 96%"}, {"frequency_cm-1": 212, "symmetry": "Au (∥ b)", "relative_intensity": 42, "raman_active": false, "kinetic_energy": "S 81%, Sm 19%"}, {"frequency_cm-1": 217, "symmetry": "Bu (⊥ b)", "relative_intensity": 7, "raman_active": false, "kinetic_energy": "S 88%"}, {"frequency_cm-1": 226, "symmetry": "Bg", "relative_intensity": null, "raman_active": true, "kinetic_energy": "S 92%"}, {"frequency_cm-1": 239, "symmetry": "Au (∥ b)", "relative_intensity": 0, "raman_active": false, "kinetic_energy": "S 100%"}, {"frequency_cm-1": 239, "symmetry": "Bu (⊥ b)", "relative_intensity": 41, "raman_active": false, "kinetic_energy": "S 83%"}, {"frequency_cm-1": 263, "symmetry": "Ag", "relative_intensity": null, "raman_active": true, "kinetic_energy": "S 87%"}, {"frequency_cm-1": 281, "symmetry": "Bu (⊥ b)", "relative_intensity": 10, "raman_active": false, "kinetic_energy": "S 96%"}, {"frequency_cm-1": 342, "symmetry": "Au (∥ b)", "relative_intensity": 55, "raman_active": false, "kinetic_energy": "N 94%", "motion": "stretches Sm–N"}, {"frequency_cm-1": 389, "symmetry": "Ag", "relative_intensity": null, "raman_active": true, "kinetic_energy": "N 96%", "motion": "stretches Sm–N"}, {"frequency_cm-1": 398, "symmetry": "Bg", "relative_intensity": null, "raman_active": true, "kinetic_energy": "N 99%", "motion": "stretches Sm–N"}, {"frequency_cm-1": 476, "symmetry": "Bu (⊥ b)", "relative_intensity": 26, "raman_active": false, "kinetic_energy": "N 91%", "motion": "stretches Sm–N"}, {"frequency_cm-1": 561, "symmetry": "Bu (⊥ b)", "relative_intensity": 100, "raman_active": false, "kinetic_energy": "N 94%", "motion": "stretches Sm–N"}, {"frequency_cm-1": 637, "symmetry": "Ag", "relative_intensity": null, "raman_active": true, "kinetic_energy": "N 97%", "motion": "stretches Sm–N"}]}, "structure": {"cell": {"a": 13.246, "b": 3.927, "c": 10.137, "beta": 128.82}, "sites": [["Sm", "4i", 0.2439, 0, 0.3529], ["Sm", "4i", 0.4367, 0, 0.1441], ["N", "4i", 0.3543, 0, 0.6397], ["S", "2a", 0, 0, 0], ["S", "4i", 0.1698, 0, 0.781]], "relaxed_in": "r²SCAN", "starting_structure": "a measured one from the Crystallography Open Database"}, "ground_state": {"method": "r²SCAN", "program": "our DFT code", "energy_above_hull_meV_per_atom": 0, "magnetic_order_without_4f_moments": "none"}, "notes_on_the_results": {"notes": ["The Born charges, as means over directions and each element's atoms, are 3.75 for Sm, −3.66 for N and −2.56 for S. A line's dipole needn't follow from the mean Born charges, since their principal values run from 2.58 to 4.73 for Sm, from −4.76 to −2.60 for N and from −3.10 to −1.67 for S.", "The remaining notes are on the crystal's structure and ground state.", "Learned potentials relaxed some other structures of this formula and put them higher, and DFT didn't calculate them, so one may still be lower."]}, "run_times": {"this_property": ["Our DFT code, r²SCAN DFPT Γ-point phonons, permittivity and Born charges with their ground state (9 atoms, 81 k-points, 160-point k-mesh for the field's response in a reduced basis, 336-point k-mesh for the sum of the electric susceptibility): 4.3 min on 16 vCPUs (AMD EPYC)."]}}